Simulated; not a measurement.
{"formula": "LaC2", "space_group": "I4/mmm", "property": "electron–phonon coupling and superconductivity", "method": {"name": "Harmonic phonons and their coupling to the electrons by linear response in r²SCAN, without spin–orbit coupling, and then the isotropic Eliashberg equations, with an assumed μ* of 0.13, the conventional value (arXiv:cond-mat/9604124), which we take at the phonons' root mean square energy", "program": "dft", "known_error": "In our tests on 39 superconductors it gave 0.3 to 5.5 times the measured transition temperature, and typically 1.3 times, on 20 its λ was typically 1.5 times the value inferred from experiment, and a few metals that hardly superconduct, or don't, got transitions of up to 12 K."}, "notes": ["The mesh of phonons stands for a supercell 17 Å wide. The electrons' smearing of 0.4 eV, with which the phonons were calculated, can hide a weak charge-density wave. For the sums over the Fermi surface, the phonons and their coupling were interpolated onto a much denser mesh.", "Our own script gets the gap at 0 K, which is Δ and not 2Δ, from the isotropic transition by Mitrović's fit, the coherence length from that gap, and the penetration depth from λ and the plasma energy, as means over directions for a crystal without defects."], "structure": {"cell": {"a": 3.954, "c": 6.577}, "sites": [["La", "2a", 0, 0, 0], ["C", "4e", 0, 0, 0.4021]], "relaxed_in": "r²SCAN", "starting_structure": "a measured one from the Crystallography Open Database"}, "values": {"electron_phonon_coupling_lambda": 0.48, "lambda_by_the_element_that_moves": {"La": 0.26, "C": 0.22}, "three_lowest_branches_share_of_lambda_percent": 55, "most_strongly_coupled_share_of_the_zone_that_gives_half_of_lambda_percent": 40, "superconducting_temperature_K": 1.2, "superconducting_temperature_at_other_mu_star_K": {"0.10": 2.1, "0.16": 0.64}, "superconducting_temperature_anisotropic_K": 1.4, "superconducting_temperature_by_mcmillans_formula_K": 1.5, "superconducting_temperature_by_allen_and_dynes_formula_K": 1.5, "superconducting_gap_meV": 0.19, "gap_spread_percent": 39, "london_penetration_depth_nm": 42, "coherence_length_nm": 610, "sommerfeld_coefficient_with_phonon_enhancement_mJ_per_K2_per_mol_of_formula_units": 3.4, "states_of_both_spins_at_fermi_level_per_eV_per_atom": 0.33, "plasma_energy_eV": 5.7, "root_mean_square_fermi_speed_1e6_m_per_s": 0.81, "coupling_weighted_logarithmic_mean_phonon_energy_meV": 21, "coupling_weighted_root_mean_square_phonon_energy_meV": 43, "lambda_times_mean_square_phonon_energy_meV2": 900, "phonon_energy_below_which_half_of_lambda_lies_meV": 14, "highest_phonon_energy_meV": 220}, "measured": ["The measured superconducting critical temperature is 1.6 K (quoted by Kawashima et al., arXiv:1210.4624, 2012).", "Measured: superconducting temperature 1.66 K (tI6 (CaC2 type)).", "Measured: superconducting temperature 1.61 K."], "ground_state": {"method": "r²SCAN", "program": "dft", "energy_above_hull_meV_per_atom": 0, "magnetic_order": "none"}, "notes_on_the_results": {"notes": ["The anisotropic transition temperature is from equations that let the gap vary over the Fermi surface, and follow the density of states away from the Fermi level. At a quarter of that temperature, the middle 90% of the states at the Fermi level have gaps of 0.19 to 0.27 meV, a spread of 39% of their mean.", "With an eighth of the points on the mesh for the Fermi surface, λ comes out 2% lower, and the transition 0.1 K lower. The full mesh's density of states is within 3% of the converged one. There were 2 runs, in which the phonons' mesh, the k-points and the Fermi surface's mesh stood for supercells of the following widths. At 12, 36 and 95 Å, some phonons came out imaginary between the calculated wavevectors, and λ was 0.48. The run at 17, 34 and 137 Å gave this result. Since another run had very soft or imaginary phonons, the crystal may be nearly unstable, and the result is rougher than usual. The phonons were calculated directly at none of the wavevectors that would double the primitive cell, so an instability there could be missed."]}, "run_times": {"this_property": ["r²SCAN single point (3 atoms, 200 k-points): 4 s on 4 vCPUs (AMD EPYC).", "r²SCAN relaxation (3 atoms, 800 k-points, 5 steps): 8 s on 4 vCPUs (AMD EPYC).", "r²SCAN relaxation (3 atoms, 4,000 k-points, 3 steps): 10 s on 16 vCPUs (AMD EPYC).", "r²SCAN DFPT electron–phonon coupling with its ground state, Boltzmann resistivity and Eliashberg equations, 2 runs (3 atoms): 13 min (9×9×9 k-mesh, 3×3×3 q-mesh, 24×24×24 fine k- and q-mesh) and 62 min (600 k-points, 75-point q-mesh, 38,400-point fine k- and q-mesh) on 16 vCPUs (AMD EPYC).", "Together these used 20 vCPU-hours."]}}